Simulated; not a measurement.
{"formula": "TiO2", "space_group": "P4_2/mnm", "property": "a dopant's or impurity's charge states, levels and formation energy", "of": {"defect": "Li on Ti's site"}, "series": ["Guests on Ti's site in TiO2 (P4_2/mnm)", "Li on Ti's site in different crystals"], "results": {"r²SCAN": {"method": {"name": "r²SCAN supercell at one k-point, searched from several starting structures in PBEsol, corrected for its size, and set against HSE06's band edges, with the energies of the states that are stable or nearly so from a larger supercell of 192 atoms", "program": "VASP 6.6.1 for the supercells and the alignment of the band edges, and our DFT code for the host's permittivities, gap in HSE06 and competing phases, with our own scripts for the search, the relaxations and the size correction", "known_error": "As it's run here, against 16 measured levels of s and p elements on a site (12 in Si or Ge), this method was 0.09 eV off on average, or 7% of the gap (34% at worst), where guessing mid-gap is 31% off. That passed our mark. It gave no value for 2 more. The tests of the method as it's run here weren't blind: the calculation, and our rules for which values count, were refined after results on those cases had been seen, though nothing was fitted to them. Formation energies were checked only for 8 interstitial 3d metals in Si, and were 0.43 eV (16%) from measured ones on average, and mostly too low.", "formation_energies": "They are VASP's, all lowered by 0.02 eV, which is our DFT code's difference from it on single points at a charge of −3, each with its own elements. That is because VASP's PAW files here are lighter. At a charge of +1 the shifted energy still lies about 0.17 eV above our DFT code's."}, "values": {"host_band_gap_in_HSE06_eV": 3.38, "stable_charges": null, "transition_levels": [{"charges": "+1/0", "above_valence_band_eV": 0.46, "below_conduction_band_eV": 2.92}, {"charges": "0/-1", "above_valence_band_eV": null, "below_conduction_band_eV": null}, {"charges": "-1/-3", "above_valence_band_eV": null, "below_conduction_band_eV": null}], "formation_energy_with_fermi_level_at_valence_band_top_eV": {"+1": 4.07, "0": 4.53, "-1": null, "-3": 6.32}, "formation_energy_with_fermi_level_in_mid_gap_eV": 1.25, "growth_for_these_energies": {"favours_the_defect": "most", "chemical_potentials_from_elements_at_0_K_eV": {"Li": -3.1, "Ti": -7.76}, "in_equilibrium_with": ["O₂ gas at 1000 K and 1 bar", "solid Li₄Ti₅O₁₂ from the Materials Project"]}, "unpaired_electrons": {"+1": 0, "0": 1, "-1": 0, "-3": 0}}, "bader_charges": {"method": "Bader's partition of r²SCAN's density in our DFT code, on VASP's structures and spins, in units of e. They are usually much smaller than formal charges.", "by_the_cell's_charge": {"+1": {"guest": 0.9, "atom_that_it_replaces": 2.38, "nearest_neighbours": [{"element": "O", "count": 4, "mean_charge": -1.14, "in_the_perfect_crystal": -1.19}]}, "0": {"guest": 0.9, "atom_that_it_replaces": 2.38, "nearest_neighbours": [{"element": "O", "count": 6, "mean_charge": -0.9, "in_the_perfect_crystal": -1.19}]}, "−3": {"guest": 0.9, "atom_that_it_replaces": 2.38, "nearest_neighbours": [{"element": "O", "count": 6, "mean_charge": -1.14, "in_the_perfect_crystal": -1.19}]}}}, "second_code": {"method": "Our DFT code repeated the stable states in r²SCAN as single points on VASP's structures and spins, with its own PAW files and its own energies of the elements. It then searched each for a lower electronic state, with the spin free and the atoms held. The structures, the band edges, any change in a larger supercell and any hydrogen-like estimate are taken from the first calculation, so those aren't checked.", "levels_above_valence_band": {"(+1/0)": {"VASP_eV": 0.46, "dft_eV": 0.5, "difference_as_percent_of_the_gap": 1.2}}, "formation_energy_from_the_elements_in_mid_gap": {"VASP_eV": 5.93, "dft_eV": 5.91, "difference_as_percent": -0.4}, "search_by_charge": {"+1": "It found no state more than 0.05 eV lower.", "0": "It found no state more than 0.05 eV lower.", "−3": "It found no state more than 0.05 eV lower."}}, "g0w0": {"method": "Our DFT code ran G₀W₀ from r²SCAN, without spin–orbit coupling, on the host's own cell, with a k-mesh of 5×3×3, and on the defect's closed shells, with the supercell's 78 sites and one k-point. A closed shell's quasiparticle gives the level with the atoms held, and our own code corrects that for the cell's size, taking its charge as a point. VASP's energy of the relaxation that follows is added where an electron leaves, and subtracted where one arrives. A level that takes several electrons at once is the mean of its steps. These levels weren't converged in the cell's size or checked against measurements, and a d or f level can depend strongly on the functional from which G₀W₀ starts.", "host's_gap_eV": 3.14, "levels": {"(+1/0)": {"r²SCAN's_level_as_percent_of_HSE06's_gap": 14, "G₀W₀'s_level_above_its_valence_band_eV": 0.4, "as_percent_of_its_gap": 13, "steps": [{"from_charge": 1, "to_charge": 0, "G₀W₀'s_level_with_the_atoms_held_eV": 2.52, "r²SCAN's_relaxation_energy_eV": 2.14, "change_in_a_larger_supercell_eV": 0.02}]}}}}, "HSE06": {"method": {"name": "HSE06 supercell at one k-point, with the atoms relaxed from where r²SCAN left them after a search in PBEsol, and from its own state with a further hole, and corrected for its size, with r²SCAN's changes of energy in a larger supercell of 192 atoms", "program": "Our DFT code, after the semilocal runs in VASP 6.6.1, with our own scripts for the search, the relaxations and the size correction", "known_error": "As it's run here, against 18 measured levels of s and p elements on a site (13 in Si or Ge), this method was 0.08 eV off on average, or 9% of the gap (36% at worst), and mostly too high, where guessing mid-gap is 32% off. That passed our mark. The tests of the method as it's run here weren't blind: the calculation, and our rules for which values count, were refined after results on those cases had been seen, though nothing was fitted to them."}, "values": {"host_band_gap_eV": 3.42, "stable_charges": null, "transition_levels": [{"charges": "+1/0", "above_valence_band_eV": 0.7, "below_conduction_band_eV": 2.72}, {"charges": "0/-3", "above_valence_band_eV": null, "below_conduction_band_eV": null}]}}, "DD-RSH-CAM": {"method": {"name": "DD-RSH-CAM supercell at one k-point, with the atoms relaxed from where r²SCAN left them after a search in PBEsol, and from its own state with a further hole, and corrected for its size, with r²SCAN's changes of energy in a larger supercell of 192 atoms", "program": "Our DFT code, after the semilocal runs in VASP 6.6.1, with our own scripts for the search, the relaxations and the size correction", "known_error": "As it's run here, against 16 measured levels of s and p elements on a site (13 in Si or Ge), this method was 0.10 eV off on average, or 10% of the gap (42% at worst), and mostly too high, where guessing mid-gap is 31% off. That passed our mark. It gave no value for 2 more. The tests of the method as it's run here weren't blind: the calculation, and our rules for which values count, were refined after results on those cases had been seen, though nothing was fitted to them."}, "values": {"host_band_gap_eV": 4.12, "stable_charges": null, "transition_levels": [{"charges": "+1/0", "above_valence_band_eV": 0.94, "below_conduction_band_eV": 3.17}, {"charges": "0/-3", "above_valence_band_eV": null, "below_conduction_band_eV": null}]}}}, "agreement": "This defect has no settled list of stable charges in r²SCAN, HSE06 or DD-RSH-CAM, so the functionals aren't compared on those, or on whether it has donor or acceptor levels. The one level that can be compared is (+1/0): r²SCAN, HSE06 and DD-RSH-CAM put it 14%, 20% and 23% of the way up their gaps, and differ by 9% of the gap. Levels that aren't settled in r²SCAN, HSE06 and DD-RSH-CAM are left out of this comparison, and may differ more. These results aren't independent: the hybrids start from r²SCAN's structures and spins, from each other's, or from their own with a further hole, and try no other charge, and r²SCAN takes HSE06's band edges.", "formation_energy_from_the_elements_in_mid_gap": {"about": "The guest comes from its element at 0 K, and any atom that it replaces returns to its own, so no compound limits their chemical potentials. The Fermi level is in the middle of HSE06's gap, and each method has its own lowest charge there. The elements have r²SCAN's structures and magnetic orders in each method, but for weak moments and moves worth under 0.05 eV, and any change that r²SCAN found in a larger supercell is added in each, unless the notes on HSE06 say otherwise. Unless it's noted otherwise, the r²SCAN and rev-vdW-DF2 values are VASP's, shifted by our DFT code's difference from it on single points in r²SCAN. The HSE06 value comes from the same code and supercells as its levels, with no dispersion forces. The rev-vdW-DF2 value comes from single points in VASP on r²SCAN's structures and spins, at each charge within 0.5 eV of the lowest in r²SCAN. HSE06's and rev-vdW-DF2's formation energies haven't been checked against measurements. HSE06's value rests on elemental Ti, and a hybrid is poorly suited to a metal with partly filled d bands.", "r²SCAN": {"program": "VASP, shifted towards our DFT code", "charge": -3, "energy_eV": 5.91}, "HSE06": {"program": "our DFT code", "charge": -3, "energy_eV": 6.2, "by_charge_with_fermi_level_at_valence_band_top_eV": {"−3": 11.32}}, "rev-vdW-DF2": {"program": "VASP, shifted towards our DFT code", "charge": -3, "energy_eV": 5.22}, "agreement": {"on_the_sign": "they agree", "spread_eV": 0.98}}, "explaining_quantities": {"about": "These are for the first supercell, and the charges that came out stable, except those whose energy is only an estimate. Each functional relaxes from the last one's structure, and stops once it's predicted to gain under 8 meV more (16 in r²SCAN, after its first step), so distances may be a few hundredths of an Å off its own minimum, or still the last one's. One k-point can split bonds that should be equal, by as much as 6% for a soft centre in a narrow gap, and so a splitting of that size doesn't show a real distortion. A guest's move off its site may be false too. Orbitals are Kohn–Sham ones at the supercell's one k-point, which misses the band edges, and count from that functional's own valence-band top with no correction for the cell's charge, so they aren't transition levels. The nearest atoms needn't all be bonded.", "host_band_edges_on_r²SCAN's_structure_with_the_mean_potentials_aligned": {"r²SCAN": {"valence_band_top_eV": 0.0, "conduction_band_bottom_eV": 2.19}, "HSE06": {"valence_band_top_eV": -0.63, "conduction_band_bottom_eV": 2.75}}, "r²SCAN": {"moments_and_shares": "within VASP's atomic spheres", "nearest_atoms_of_the_replaced_atom_Å": {"O": [1.95, 1.95, 1.95, 1.95, 1.98, 1.98]}, "by_charge": {"+1": {"is_settled": false, "nearest_atoms_Å": {"O": [1.84, 1.89, 1.95, 2.1, 2.32, 2.52]}, "guest_off_its_site_Å": 0.34, "largest_move_of_a_host_atom_Å": 1.39, "the_cell's_moment_μB": 0, "highest_filled_orbital": {"eV": -0.19, "percent_on_the_guest": 0}, "lowest_empty_orbital": {"eV": 1.4, "percent_on_the_guest": 0}}, "0": {"is_settled": false, "nearest_atoms_Å": {"O": [1.84, 1.89, 2.01, 2.09, 2.13, 2.16]}, "guest_off_its_site_Å": 0.32, "largest_move_of_a_host_atom_Å": 1.12, "the_cell's_moment_μB": 1, "moment_on_the_guest_μB": 0.0, "highest_filled_orbital": {"eV": -0.15, "percent_on_the_guest": 0}, "lowest_empty_orbital": {"eV": 1.0, "percent_on_the_guest": 0}}, "-3": {"is_settled": false, "no_atom_moved_in_this_functional": true, "nearest_atoms_Å": {"O": [2.04, 2.04, 2.07, 2.08, 2.08, 2.09]}, "guest_off_its_site_Å": 0.01, "largest_move_of_a_host_atom_Å": 0.14, "the_cell's_moment_μB": 0, "highest_filled_orbital": {"eV": -0.16, "percent_on_the_guest": 0}, "lowest_empty_orbital": {"eV": 2.39, "percent_on_the_guest": 0}}}}, "HSE06": {"moments_and_shares": "Hirshfeld's and Voronoi's, in our DFT code", "nearest_atoms_of_the_replaced_atom_Å": {"O": [1.94, 1.94, 1.94, 1.94, 1.99, 1.99]}, "by_charge": {"+1": {"is_settled": false, "nearest_atoms_Å": {"O": [1.85, 1.95, 2.01, 2.12, 2.25, 2.5]}, "guest_off_its_site_Å": 0.3, "largest_move_of_a_host_atom_Å": 1.35, "the_cell's_moment_μB": 0, "highest_filled_orbital": {"eV": -0.25, "percent_on_the_guest": 0}, "lowest_empty_orbital": {"eV": 3.71, "percent_on_the_guest": 0}}, "0": {"is_settled": false, "nearest_atoms_Å": {"O": [1.84, 1.89, 2.03, 2.11, 2.18, 2.2]}, "guest_off_its_site_Å": 0.39, "largest_move_of_a_host_atom_Å": 1.12, "the_cell's_moment_μB": 1, "moment_on_the_guest_μB": 0.01, "highest_filled_orbital": {"eV": -0.14, "percent_on_the_guest": 0}, "lowest_empty_orbital": {"eV": 2.63, "percent_on_the_guest": 2}}, "-3": {"is_settled": false, "nearest_atoms_Å": {"O": [2.08, 2.08, 2.08, 2.08, 2.09, 2.09]}, "guest_off_its_site_Å": 0.0, "largest_move_of_a_host_atom_Å": 0.15, "the_cell's_moment_μB": 0, "highest_filled_orbital": {"eV": -0.2, "percent_on_the_guest": 0}, "lowest_empty_orbital": {"eV": 3.58, "percent_on_the_guest": 0}}}}, "DD-RSH-CAM": {"moments_and_shares": "Hirshfeld's and Voronoi's, in our DFT code", "nearest_atoms_of_the_replaced_atom_Å": {"O": [1.94, 1.94, 1.94, 1.94, 1.99, 1.99]}, "by_charge": {"+1": {"is_settled": false, "nearest_atoms_Å": {"O": [1.84, 1.94, 2.01, 2.17, 2.32, 2.56]}, "guest_off_its_site_Å": 0.36, "largest_move_of_a_host_atom_Å": 1.37, "the_cell's_moment_μB": 0, "highest_filled_orbital": {"eV": -0.25, "percent_on_the_guest": 0}, "lowest_empty_orbital": {"eV": 4.39, "percent_on_the_guest": 0}}, "0": {"is_settled": false, "nearest_atoms_Å": {"O": [1.83, 1.89, 2.05, 2.14, 2.21, 2.23]}, "guest_off_its_site_Å": 0.43, "largest_move_of_a_host_atom_Å": 1.15, "the_cell's_moment_μB": 1, "moment_on_the_guest_μB": 0.01, "highest_filled_orbital": {"eV": -0.15, "percent_on_the_guest": 0}, "lowest_empty_orbital": {"eV": 3.52, "percent_on_the_guest": 2}}, "-3": {"is_settled": false, "nearest_atoms_Å": {"O": [2.09, 2.09, 2.09, 2.09, 2.1, 2.1]}, "guest_off_its_site_Å": 0.01, "largest_move_of_a_host_atom_Å": 0.16, "the_cell's_moment_μB": 0, "highest_filled_orbital": {"eV": -0.21, "percent_on_the_guest": 0}, "lowest_empty_orbital": {"eV": 4.25, "percent_on_the_guest": 0}}}}}, "structure": {"host": {"relaxed_in": "r²SCAN", "relaxed_by": "our DFT code", "cell": {"a": 4.596, "c": 2.953}, "sites": [["Ti", "2a", 0, 0, 0], ["O", "4f", 0.3046, 0.3046, 0]], "starting_structure": "a measured one from the Crystallography Open Database"}, "defect_in_r²SCAN": {"supercell_vectors_Å": [[9.193, 0.0, -2.953], [0.0, 4.596, -8.859], [4.596, 9.193, 0.0]], "the_16_nearest_atoms_from_the_guest_by_charge_Å": {"+1, not settled": [["O", -1.1, -1.47, -0.06], ["O", -0.59, 0.99, 1.5], ["O", -0.57, 0.96, -1.6], ["O", 1.31, -0.84, 1.41], ["O", 1.66, -0.5, -1.53], ["O", 2.31, 0.46, -0.89], ["Ti", 0.38, 0.03, 2.75], ["Ti", 0.21, 0.14, -3.07], ["O", -2.91, 1.42, -0.06], ["Ti", -1.91, 2.28, 1.38], ["Ti", -1.94, -2.28, 1.41], ["Ti", -1.92, -2.29, -1.47], ["Ti", -1.92, 2.24, -1.54], ["O", -1.06, -1.39, 2.87], ["O", -1.09, 3.21, -0.08], ["O", -1.0, -1.4, -2.97]], "0, not settled": [["O", -1.12, -1.46, -0.06], ["O", -0.59, 1.0, 1.49], ["O", -0.63, 0.96, -1.65], ["O", 1.88, 0.53, -0.74], ["O", 1.25, -0.91, 1.47], ["O", 1.49, -0.5, -1.48], ["Ti", 0.35, 0.03, 2.76], ["Ti", 0.17, 0.14, -3.09], ["O", -2.87, 1.41, -0.08], ["Ti", -1.9, 2.29, 1.39], ["Ti", -1.95, -2.27, 1.4], ["Ti", -1.97, -2.26, -1.47], ["Ti", -1.95, 2.26, -1.54], ["O", -1.09, -1.38, 2.87], ["O", -1.1, 3.22, -0.08], ["O", -1.03, -1.4, -2.99]], "-3, not settled": [["O", 1.44, 1.44, 0.0], ["O", -1.45, -1.44, 0.0], ["O", 0.94, -0.95, -1.58], ["O", -0.95, 0.95, -1.59], ["O", 0.94, -0.95, 1.59], ["O", -0.95, 0.95, 1.6], ["Ti", 0.0, 0.0, -2.85], ["Ti", -0.02, -0.01, 2.86], ["O", 3.19, -1.39, 0.0], ["O", -1.4, 3.19, 0.0], ["O", -3.2, 1.4, 0.0], ["O", 1.4, -3.2, 0.01], ["Ti", 2.23, -2.25, -1.47], ["Ti", -2.25, 2.25, 1.45], ["Ti", 2.23, -2.26, 1.48], ["Ti", 2.26, 2.25, 1.45]]}}}, "notes": {"on all the methods": ["Charges from +1 to −3 were calculated, in a supercell of 78 atoms whose images lie 9.7 Å apart. There, at one mean-value k-point, away from Γ, VASP relaxed 66 defect structures with PBEsol, and then, with r²SCAN, the best at each charge that the defect held. A relaxation stops, often at its first step in the second functional, once it is predicted to gain under 4 meV more in the first or 8 meV in the second (16 after its first step), and that gain is counted. One that runs out of steps may have up to 50 meV left. The size correction (after Kumagai and Oba) uses a static permittivity of over 200. Of the structures in PBEsol, 40 began from random distortions, at charges of +1, 0, −1 and −3, and 35 of these came to no usable end. Where PBEsol left other forms near the best there, the lowest few were relaxed in r²SCAN too. That stage found no clearly lower state that is counted.", "This Li has no valence electron left to give once the defect's charge is −3, so at +1 the further holes are on the host's atoms.", "Only the nearest neighbours are listed, so longer bonds may be left out.", "Every value leaves out spin–orbit coupling, which in r²SCAN hardly changes the host's gap.", "The host was relaxed with its symmetry kept. On a coarser k-mesh that both codes took, VASP's gap with the supercell's PAW files differs from our DFT code's in HSE06 by −0.077 eV (−2.3%), and in DD-RSH-CAM by −0.083 eV (−2.1%). The conduction-band bottom is set by our DFT code's gap, so depths below it from VASP's cells would change by as much against VASP's own.", "DD-RSH-CAM's share of exact exchange comes from the electronic permittivity in r²SCAN, and wasn't made self-consistent. Fitted to the screening in the random-phase approximation on r²SCAN's bands, its inverse range is 1.44 Å⁻¹.", "The search can still miss a lower structure. In 91 settled defects of a random sample, twelve further random starting structures at each charge that they held lowered the least energy at some Fermi level by over 0.1 eV in 11, in r²SCAN's first supercell. The median of those falls was 0.4 eV (17% of the gap), and the largest 1.9 eV. Counting unstable charges too, 27 of 424 states fell by over 0.1 eV. This record's values include no such further random structures.", "To scale any error here, 0.1 eV is 3% of this crystal's gap in HSE06. The tests and other runs of ours that the methods' notes cite mostly used earlier builds of the programs."], "on r²SCAN": ["Aligned by the mean electrostatic potential, HSE06's valence-band top lies 0.63 eV below r²SCAN's, and its conduction-band bottom 0.56 eV above r²SCAN's, whose gap is 2.19 eV with the supercell's settings. Unless it is said below, a deep level stays put while those edges move, so its depth changes by that edge's shift.", "With r²SCAN, VASP also relaxed the states that are stable or nearly so in a larger supercell, of 192 atoms whose images lie 13.0 Å apart, and corrected them likewise. That changed their energies by −0.01 eV at +1, +0.01 eV at 0, +0.01 eV at −1 and +0.20 eV at −3. The results include those changes, while the structures and the relaxation that follows a capture are the first cell's. Any other charge takes the change of the nearest one that was repeated. Counting from the valence-band top, the first cell alone gave (+1/0) at 0.45 eV; (0/−3) at 0.53 eV. Not all of that is settled. A still larger cell might move the formation energy by up to as much again, either way.", "At a charge of −3, it has 6 O at 2.04 to 2.09 Å, where Ti had 6 O at 1.95 to 1.98 Å. At a charge of 0, with one unpaired electron and 81% of the atoms' spin on two O, it has 6 O at 1.84 to 2.16 Å, where Ti had 6 O at 1.95 to 1.98 Å, and lies 0.3 Å off the site, and one O atom has moved 1.1 Å off its site, and two O have formed a bond of 1.33 Å. At a charge of +1, it has 4 O at 1.84 to 2.10 Å, where Ti had 6 O at 1.95 to 1.98 Å (of which 2 O are now 2.32 to 2.52 Å away), and lies 0.3 Å off the site, and one O atom has moved 1.4 Å off its site, and two O have formed a bond of 1.33 Å.", "The following capture's numbers are only for information, and aren't settled, since the energy of one of its two charges isn't. At a charge of 0 the defect can capture an electron from the conduction-band bottom, which frees 2.36 eV. The atoms then move, by 2.2 amu^½ Å in mass-weighted distance, and give 1.25 eV to phonons, so the emission peaks at 1.12 eV. Of that relaxation, 0.28 eV is the correction for the cell's size, mostly for the ions' polarisation beyond it. The motion and its forces are only those within the cell. By the forces that set off that motion, the phonons' mean energy is 78 meV, and so the Huang–Rhys factor is 16. That makes the band 0.73 eV wide at half its height in the cold, and 0.77 eV at 300 K. The two states' parabolas cross 0.25 eV up, which is the classical barrier to capture without light. Any error in HSE06's gap passes into these energies. This capture is at the level (0/−1), 1.01 eV above the valence-band top and 2.36 eV below the conduction-band bottom. That isn't among the levels above, since the state at a charge of −1 misses being stable by 0.42 eV where it comes nearest. In that state, it has 6 O at 1.90 to 2.12 Å, where Ti had 6 O at 1.95 to 1.98 Å, and one O atom has moved 1.0 Å off its site, and two O have formed a bond of 1.46 Å.", "The closed shell at a charge of −1 came out unstable beside a stable open one, from whose structure it may not have been started. So a lower form or spin of it may have been missed, and its energy and levels aren't settled.", "These numbers aren't settled, and are only for information. The charges that came out stable are +1, 0 and −3. With the Fermi level at the valence-band top, the formation energy came out at 5.54 eV at a charge of −1. Counted from the valence-band top, the runs put the level (0/−3) at 0.59 eV.", "O₂ is taken as no richer than at 1000 K and 1 bar, and all else is at 0 K. With the Fermi level less than 1.27 eV below the conduction-band bottom its energy is below zero, so it would form until it had pushed the Fermi level back.", "The level (+1/0) lies inside r²SCAN's own valence band, and would leave the gap if it moved with that edge to HSE06's. In such a compound of Ti, HSE06's gap may be too wide as well as too narrow, and the levels' depths err with it. The edges' error also passes into the formation energies of charged states, and of those with a shallow or localised carrier.", "The chemical potentials rest on energies at 0 K in r²SCAN, by our DFT code, of the elements, the host and any competing phases, each relaxed within its symmetry and searched for lower magnetic states in small cells. Those phases were picked from lists of known and predicted crystals by earlier calculations and learned potentials' estimates, so one may have been missed. Unmeasured cells that seem to be only the host with a little of the guest weren't counted.", "The potentials depend on a compound of which our lists have no measured structure. If it isn't really so stable, the defect would usually cost less.", "By these energies, which may misrank them, this crystal lies at least 14 meV per atom above another form of its formula. Competing phases that are at least four fifths that formula were raised by as much for that part of their atoms, or that difference would count many times over.", "Between the charges +1 and 0 this Li's Bader charge changes by only 0.01 e, so the carriers that make that difference probably lie mostly on the host's atoms.", "Between the charges 0 and −3 this Li's Bader charge changes by only 0.01 e, so the carriers that make that difference probably lie mostly on the host's atoms."], "on HSE06": ["Our DFT code then relaxed the perfect cell and five of the defect's structures in HSE06, on the same lattice. The perfect cell's atoms moved by up to 0.01 Å, which gained 0.06 eV, and the defect's structures were given the same moves beforehand. The valence-band top and the gap of 3.42 eV are HSE06's by our DFT code for the crystal's own cell, whose atoms were relaxed likewise, but on a k-mesh and with its symmetry kept. That widened the gap by 0.04 eV.", "The study in r²SCAN has these doubts. The closed shell at a charge of −1 came out unstable beside a stable open one, from whose structure it may not have been started. So a lower form or spin of it may have been missed, and its energy and levels aren't settled. But for a further hole, the hybrid started only from its structures, so a level beside a charge of −1 isn't settled here either.", "At each structure's end our DFT code searched for a lower electronic state, with the net spin free. The atoms were held in that search, so it can miss a state that is lower only once they have moved. For the states that count it found none more than 0.03 eV lower.", "At a charge of +1 the defect was also relaxed from this hybrid's state at a charge of 0, with a further hole put on another O nearby, which gave no clearly lower state with that hole trapped.", "With r²SCAN, VASP also relaxed the states that are stable or nearly so in a larger supercell, of 192 atoms whose images lie 13.0 Å apart, and corrected them likewise. That changed their energies by −0.01 eV at +1, +0.01 eV at 0, +0.01 eV at −1 and +0.20 eV at −3. HSE06 wasn't run in that cell, and its energies at those charges are given the same changes. Any other charge takes the change of the nearest one that was repeated.", "As the Fermi level rises through the gap, the defect's charge seems to go from +1 to 0, then −3. (+1/0) lies 0.70 eV above the valence-band top and 2.72 eV below the conduction-band bottom. (0/−3) isn't settled, and came out 0.83 eV above the valence-band top and 2.58 eV below the conduction-band bottom. It takes more than one electron at once (negative U), and there the charge −1 lies 0.46 eV higher and −2 lies 0.82 eV higher by a hydrogen-like estimate.", "Counting from the valence-band top, the study from r²SCAN's energies, in HSE06's gap of 3.38 eV on r²SCAN's structure, has (+1/0) at 0.46 eV; (0/−3) at 0.60 eV. Not all of that study's levels are settled.", "At a charge of −3, it has 6 O at 2.08 Å, where Ti had 6 O at 1.94 to 1.99 Å. At a charge of 0, with one unpaired electron and 89% of the atoms' spin on two O, it has 6 O at 1.84 to 2.20 Å, where Ti had 6 O at 1.94 to 1.99 Å, and lies 0.4 Å off the site, and one O atom has moved 1.1 Å off its site, and two O have formed a bond of 1.30 Å. At a charge of +1, it has 5 O at 1.85 to 2.25 Å, where Ti had 6 O at 1.94 to 1.99 Å (of which 1 O is now 2.50 Å away), and lies 0.3 Å off the site, and one O atom has moved 1.4 Å off its site, and two O have formed a bond of 1.40 Å.", "The defect's own relaxation in HSE06 gained 0.38 eV at +1, 0.17 eV at 0, 0.12 eV at −1 and 0.05 eV at −3.", "The following capture's numbers are only for information, and aren't settled, since one of its two states isn't counted as stable. At a charge of 0 the defect can capture an electron from the conduction-band bottom, which frees 2.13 eV. The atoms then move, by 2.4 amu^½ Å in mass-weighted distance, and give 1.49 eV to phonons, so the emission peaks at 0.64 eV. Of that relaxation, 0.29 eV is the correction for the cell's size, mostly for the ions' polarisation beyond it. The motion and its forces are only those within the cell. By the forces that set off that motion, the phonons' mean energy is 86 meV, and so the Huang–Rhys factor is 17. That makes the band 0.84 eV wide at half its height in the cold, and 0.87 eV at 300 K. The two states' parabolas cross 0.07 eV up, which is the classical barrier to capture without light. Any error in HSE06's gap passes into these energies. This capture is at the level (0/−1), 1.29 eV above the valence-band top and 2.13 eV below the conduction-band bottom. That isn't among the levels above, since the state at a charge of −1 misses being stable by 0.46 eV where it comes nearest. In that state, it has 6 O at 1.92 to 2.15 Å, where Ti had 6 O at 1.94 to 1.99 Å, and one O atom has moved 1.0 Å off its site, and two O have formed a bond of 1.43 Å.", "In such a compound of Ti, HSE06's gap may be too wide as well as too narrow, and the levels' depths err with it.", "The search can miss holes that are trapped on separate anions, and the hybrid was given a further start for them only where its notes say so, on one choice of atoms. So a state with several holes may lie lower than any here, by some tenths of an eV or more, which would move or add levels on the valence band's side."], "on DD-RSH-CAM": ["Our DFT code then relaxed the perfect cell and five of the defect's structures in DD-RSH-CAM, on the same lattice. The perfect cell's atoms moved by up to 0.02 Å, which gained 0.12 eV, and the defect's structures were given the same moves beforehand. The valence-band top and the gap of 4.12 eV are DD-RSH-CAM's by our DFT code for the crystal's own cell, whose atoms were relaxed likewise, but on a k-mesh and with its symmetry kept. That widened the gap by 0.07 eV. DD-RSH-CAM's share of exact exchange falls from 100% at short range to 14% at long range, which is the inverse of the crystal's electronic permittivity, and is half way between at 0.3 Å. Where a band edge is made of d levels whose shell isn't full, DD-RSH-CAM's gap can be far too wide: by 1 to 3 eV in the monoxides from MnO to NiO (Liu et al., 2020, J. Phys.: Condens. Matter 32, 015502). In our tests it is 0.7 eV too wide in TiO₂, whose shell is empty, and in LiCoO₂, whose cobalt has no moment, it is 6.5 eV where HSE06 gives 4.2.", "The study in r²SCAN has these doubts. The closed shell at a charge of −1 came out unstable beside a stable open one, from whose structure it may not have been started. So a lower form or spin of it may have been missed, and its energy and levels aren't settled. But for a further hole, the hybrid started only from its structures, so a level beside a charge of −1 isn't settled here either.", "At each structure's end our DFT code searched for a lower electronic state, with the net spin free. The atoms were held in that search, so it can miss a state that is lower only once they have moved. For the states that count it found none more than 0.03 eV lower.", "At a charge of +1 the defect was also relaxed from this hybrid's state at a charge of 0, with a further hole put on another O nearby, which gave no clearly lower state with that hole trapped.", "With r²SCAN, VASP also relaxed the states that are stable or nearly so in a larger supercell, of 192 atoms whose images lie 13.0 Å apart, and corrected them likewise. That changed their energies by −0.01 eV at +1, +0.01 eV at 0, +0.01 eV at −1 and +0.20 eV at −3. DD-RSH-CAM wasn't run in that cell, and its energies at those charges are given the same changes. Any other charge takes the change of the nearest one that was repeated.", "As the Fermi level rises through the gap, the defect's charge seems to go from +1 to 0, then −3. (+1/0) lies 0.94 eV above the valence-band top and 3.17 eV below the conduction-band bottom. (0/−3) isn't settled, and came out 1.22 eV above the valence-band top and 2.90 eV below the conduction-band bottom. It takes more than one electron at once (negative U), and there the charge −1 lies 0.52 eV higher and −2 lies 1.21 eV higher by a hydrogen-like estimate.", "Counting from the valence-band top, the study from r²SCAN's energies, in HSE06's gap of 3.4 eV, has (+1/0) at 0.46 eV; (0/−3) at 0.60 eV. That puts (+1/0) 2.91 eV and (0/−3) 2.78 eV below HSE06's conduction-band bottom. Not all of that study's levels are settled.", "At a charge of −3, it has 6 O at 2.09 Å, where Ti had 6 O at 1.94 to 2.00 Å. At a charge of 0, with one unpaired electron and 91% of the atoms' spin on two O, it has 6 O at 1.83 to 2.23 Å, where Ti had 6 O at 1.94 to 2.00 Å, and lies 0.4 Å off the site, and one O atom has moved 1.2 Å off its site, and two O have formed a bond of 1.29 Å. At a charge of +1, it has 4 O at 1.84 to 2.17 Å, where Ti had 6 O at 1.94 to 2.00 Å (of which 2 O are now 2.32 to 2.56 Å away), and lies 0.4 Å off the site, and one O atom has moved 1.4 Å off its site, and two O have formed a bond of 1.38 Å.", "The defect's own relaxation in DD-RSH-CAM gained 0.57 eV at +1, 0.27 eV at 0, 0.22 eV at −1 and 0.10 eV at −3.", "At a charge of +1 the defect can capture an electron from the conduction-band bottom, which frees 3.17 eV. Its luminescence isn't settled, since with the atoms held the charge of 0 didn't stay on the defect, so these numbers are only for information. The atoms then move, by 4.5 amu^½ Å in mass-weighted distance, and give 3.28 eV to phonons, which is more than that, so it gives off no light. Of that relaxation, 0.14 eV is the correction for the cell's size, mostly for the ions' polarisation beyond it. The motion and its forces are only those within the cell. By the forces that set off that motion, the phonons' mean energy is 9 meV, and so the Huang–Rhys factor is 357. The two states' parabolas cross 0.00 eV up, which is the classical barrier to capture without light. Any error in DD-RSH-CAM's gap passes into these energies.", "The search can miss holes that are trapped on separate anions, and the hybrid was given a further start for them only where its notes say so, on one choice of atoms. So a state with several holes may lie lower than any here, by some tenths of an eV or more, which would move or add levels on the valence band's side."]}, "run_times": ["HSE06 single point, with a search for lower states, in our DFT code, 2 runs (78 atoms): 14 to 19 s each on one H200.", "HSE06 relaxation, with a search for lower states, in our DFT code, 5 runs (78 atoms): 11 to 28 s each on one H200.", "HSE06 band edges of the host in our DFT code (6 atoms): 11 s on 16 vCPUs (AMD EPYC).", "HSE06 relaxation of the host's own cell in our DFT code (6 atoms): 34 s on 8 vCPUs (Intel Xeon).", "HSE06 band edges of the host in our DFT code (6 atoms): 11 s on 8 vCPUs (AMD EPYC).", "DD-RSH-CAM single point, with a search for lower states, in our DFT code, 2 runs (78 atoms): 23 to 28 s each on one H200.", "DD-RSH-CAM relaxation, with a search for lower states, in our DFT code, 5 runs (78 atoms): 13 to 49 s each on one H200.", "DD-RSH-CAM band edges of the host in our DFT code (6 atoms): 13 s on 16 vCPUs (AMD EPYC).", "DD-RSH-CAM relaxation of the host's own cell in our DFT code (6 atoms): 21 s on 8 vCPUs (AMD EPYC).", "DD-RSH-CAM band edges of the host in our DFT code (6 atoms): 43 s on 8 vCPUs (Intel Xeon).", "HSE06 relaxation, with a search for lower states, in our DFT code (78 atoms): 2,704 s on 8 vCPUs (Intel Xeon).", "DD-RSH-CAM relaxation, with a search for lower states, in our DFT code (78 atoms): 4,164 s on 8 vCPUs (Intel Xeon).", "HSE06 single point of a reference in our DFT code, 2 runs (1 to 2 atoms): 10 to 37 s each on 8 vCPUs (AMD EPYC).", "r²SCAN single point, with a search for lower states, in our DFT code, 4 runs (78 atoms): 80 to 179 s each on 8 vCPUs (AMD EPYC, Intel Xeon).", "r²SCAN single point of a reference in our DFT code, 2 runs (1 to 2 atoms): 3 to 6 s each on 8 vCPUs (AMD EPYC).", "G₀W₀ of the host in our DFT code (6 atoms): 21 s on 16 vCPUs (Intel Xeon).", "G₀W₀ of a doped supercell in our DFT code (78 atoms): 62 s on 16 vCPUs (AMD EPYC)."]}